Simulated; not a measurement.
{"defect": "a dangling bond on C, backed by three Si", "passivant": "F", "place": "0.9 Å into the 4H-SiC from interface 2, the C face, (000-1), of 4H-SiC under SiO₂", "stack": "SiO₂ on the polar faces of 4H-SiC (model 3)", "series": ["one dangling bond's passivants (at H186, a dangling bond on C, backed by three Si) in a stack of SiO₂ on the polar faces of 4H-SiC (model 3), by the passivant", "F on the dangling bonds in a stack of SiO₂ on the polar faces of 4H-SiC (model 3)"], "model": "The clean cell has 280 atoms and is 11.1 × 11.1 Å in the plane. It repeats 15 Å of 4H-SiC and 12 Å of amorphous SiO₂, with no vacuum. In the plane the 4H-SiC has r²SCAN's lattice constant (a = 3.078 Å). The film is one small, fully bonded network of about 2.2 g/cm³, which stands in for the glass. Interface 1 has 11 Si–O bonds to the film, with one C adatom on a hollow between three Si (the H3 site). Interface 2 has six C–Si and three C–O bonds to the film. The cell is one of 48 networks that were annealed by switching bonds under a model of springs, with eight H atoms on chosen sorts of site. The learned potential PET-MAD relaxed the lowest, and r²SCAN chose among eight for a low energy, a clean gap, a small field in the channel and a usual density. The cell was aged until 47 anneals and pushes with PET-MAD proposed nothing that r²SCAN put 0.01 eV lower. r²SCAN then relaxed its atoms and its period. A real interface has many local structures, and this is only one.", "method": "Plane-wave PAW DFT in our DFT code, with waves that fade out about a cutoff of 510 eV and end at 561, the one k-point (¼, ¼, ¼) and 0.01 eV of Gaussian smearing. The meta-GGA r²SCAN and the screened hybrid HSE06 each relaxed all the atoms, at a fixed lattice. The learned potential PET-MAD, which knows no charge, relaxed 12 starts of the bare defect and 40 with the passivant, and proposed their forms. Rough neutral single points, and then the relaxed states' orbitals, suggested which charges could be stable with the Fermi level between about -1.6 and 4.7 eV on HSE06's scale below. No charge past ±4 was tried, nor past ±2 in a cell that differs from the clean one only by an O atom or an added H. r²SCAN relaxed the likeliest forms, and any that were built by rule, with the charge +1, 0 or −1 when bare and 0 with the passivant. In each charge that the passivated one held, it also relaxed any new form among the lowest two that another learned potential found from those forms and 32 or more distortions. For the passivated defect that search had two rounds, whose starts and forms are counted together, repeats included. The second had more and other distortions, and handed up to twice as many forms to r²SCAN. HSE06 relaxed the lowest of them, and further starts. Each charge's lowest state was then solved again with a free spin and a search for lower electronic states. A charge counts only if it stays at the defect, and its periodic images are removed by this study's own solution of Komsa and Pasquarello's model for layered dielectrics. The single points are only of the charges that HSE06 holds. So small a cell can't show a shallow level. A layer's band edges are calculated apart, in the same functional on a k-mesh, and lined up by the potential at its inner atoms. They are the bulk material's, and lack a thin layer's confinement, though a monolayer's are those of the lone sheet. A crystal's have r²SCAN's shift from spin–orbit coupling, which nothing else has, and a glass's lie in the tails of its bands. No energy has vibrations or temperature.", "known_errors": "Against 10 measured activation energies of H₂'s reaction with dangling bonds and of the H's loss, with zero-point terms, HSE06 was 0.35 eV off on average (16% of their size). That missed our marks, but beat predicting no change between like cases. The others' mean misses were: HISS 0.36 eV (17%), r²SCAN 0.39 eV (18%). At the Si and Ge of a channel, its barriers counted from H₂ in the gas were on average 0.33 eV too low (21%), and its energies to free an H atom 0.48 eV too high (18%). Some of the measured barriers count from H₂ dissolved in the oxide, which could move that first error by 0.1 eV (6%) either way. Those are all in Si, SiGe, SiC or SiO₂, and no other material's, passivant's or step's energy was checked. r²SCAN's anharmonic X–H stretches were on average 2.6% from 12 measured ones, some of them on free surfaces. That failed our check, as it did no better between like cases than predicting no change. Against 10 measured levels of dangling bonds at Si and SiC under SiO₂, HSE06 was 0.58 eV off on average (28% of the gap). That failed our check, as it did no better between like cases than predicting no change. On Si its +1/0 levels were on average 0.31 eV too low (28%), and its 0/−1 levels 0.13 eV too high (12%). On SiC those of a C adatom over a second-layer C, which may not be the measured centre, were 2.01 eV too high (62%). On the hollow site, which was tried afterwards, its +1/0 level was 0.43 eV too low (13%), and its 0/−1 level 0.92 eV too high (28%). Against 46 measured levels of main-group defects in bulk crystals, placed in the middle of such stacks' channels, HSE06 gave a value for 43, and was 0.13 eV off on average (7% of the gap). That missed our marks, but beat predicting no change between like cases. Against 24 measured levels of transition metals placed likewise, HSE06 was 0.18 eV off on average (13% of the gap). That passed our check. Against 9 measured levels in insulators, which are less surely assigned, HSE06 gave a value for 7, and was 0.54 eV off on average (8% of the insulator's calculated gap), mostly too low. That missed our marks, but beat predicting no change between like cases. Against 36 measured valence offsets at insulators, HSE06 was 0.73 eV off on average (36% of their size), mostly too low. That missed our marks, but beat predicting no change between like cases. HSE06's isotropic hyperfine couplings were a median of 22% from 9 measured ones. That missed our marks, but beat predicting no change between like cases. This stack's HSE06 barrier for holes from 4H-SiC into amorphous SiO₂, at its (0001) face, is 0.30 eV (11%) under the median of 4 laboratories' measurements, which span 1.1 eV. This stack's HSE06 barrier for electrons from the valence edge of 4H-SiC into amorphous SiO₂, at its (0001) face, is 1.05 eV (18%) under one laboratory's measurement. A 4×4 k-mesh moved r²SCAN's formation energies of seven defects by up to 0.03 eV (about 1%) in a stack on Si that is 12 Å wide, and a Si vacancy's by 0.18 eV (about 5%) in one of 11 Å. The search for forms had one round unless the method says two, and it can miss a lower one, above all in a glass. After one round, a harder search put some charge over 0.1 eV lower in r²SCAN in 18 of 70 random defects, by 0.55 eV on average (19% of those formation energies) and up to 1.3. After two, a third round did so in 8 of 50 others, by 0.47 eV on average (23% of those formation energies) and up to 1.0. A state with fewer than two unpaired electrons had our DFT code's light search for lower electronic states, and its standard one lowered none of 180 such states. In 139 defects, VASP's r²SCAN levels on the same structures differed by 0.02 eV on average (0.8% of the first layer's HSE06 gap). In 73 cases drawn at random, a wider search from another seed found a passivated form over 0.1 eV lower in r²SCAN for 21, by up to 3.44 eV (74% of its binding energy). In 69 cases, VASP's r²SCAN binding energy on the same structures differed by 0.03 eV on average (0.5%).", "notes": ["The stack was built round an H atom at this site, so a larger passivant may have less room than one that was there as the insulator grew.", "In each charge the search preferred forms in which the passivant stays as a cap on that atom. One with other bonds can be lower.", "The lone interstitial: In HSE06's charge +1 it brings the new bonds C98–F281 and Si112–F281. In HSE06's charge −1 it brings the new bonds Si110–F281, Si112–F281 and Si114–F281.", "Bare: At a level outside the gap of 4H-SiC, one of the two charges would in time give its carrier to those bands. It stays at the defect here, since this thin cell's gap is wider or its own atoms hold it.", "With the passivant: No other charge was run, as no form had an orbital at the defect that could take one in that range. This cell can't show a shallow level.", "The interstitial F that some binding energies count from isn't at the named place in every charge. In HSE06 its charge −1 lies 5.1 Å into the 4H-SiC."], "conventions": "Edges, levels and orbitals count from each functional's own valence edge of 4H-SiC, where that layer comes nearest to the bare defect, though a lone interstitial inside that layer counts from the edge at its own place. A built-in field makes that edge vary with depth, which moves any energy that changes the charge. A binding energy is what it takes to remove the passivant, and a reaction energy is negative where passivation gives energy off. An energy at an edge or at mid-gap has the Fermi level there in 4H-SiC, and each defect in its lowest held charge. Atoms keep their numbers in the clean stack, added ones follow those, and z runs across the layers. Each near atom is at its periodic image nearest the defect, so a bond may cross the cell's edge. An IAO charge is an atom's charge in our DFT code's intrinsic atomic orbitals.", "band_edges_eV": {"HSE06": {"4H-SiC": {"valence": 0.0, "conduction": 3.13}, "amorphous SiO₂": {"valence": -2.65, "conduction": 4.82}}, "HISS": {"4H-SiC": {"valence": 0.0, "conduction": 3.67}, "amorphous SiO₂": {"valence": -3.01, "conduction": 5.53}}, "TASK": {"4H-SiC": {"valence": 0.0, "conduction": 2.96}, "amorphous SiO₂": {"valence": -2.45, "conduction": 6.05}}, "r²SCAN": {"4H-SiC": {"valence": 0.0, "conduction": 2.6}, "amorphous SiO₂": {"valence": -2.22, "conduction": 4.14}}, "G₀W₀ from HSE06, in the bulk crystal, on HSE06's scale, with no like correction to the defect's levels": {"known_error": "G₀W₀'s edges aren't shown to be better than the hybrids'. It has no vertex terms or vibrations, its gap of Si is 1.41 eV, or 26% over the 1.12 measured at room temperature, and a start from r²SCAN made seven crystals' gaps 6 to 15% narrower.", "4H-SiC": {"valence": -0.68, "conduction": 3.01}}}, "binding_energy_eV": {"against a free F atom": {"with both in charge 0": {"HSE06": 3.56, "HISS": 3.55, "r²SCAN": 3.65}, "at the valence edge": {"HSE06": 3.56, "HISS": 3.55, "r²SCAN": 3.65}, "at mid-gap": {"HSE06": 3.56, "HISS": 3.55, "r²SCAN": 3.65}, "at the conduction edge": {"HSE06": 2.22, "HISS": 2.1, "r²SCAN": 2.45}}, "against interstitial F, as found at one place 7.1 Å into the 4H-SiC": {"at the valence edge, where HSE06 gives that the charge +1": {"HSE06": 3.63, "r²SCAN": 3.96}, "at mid-gap, where HSE06 gives that the charge −1": {"HSE06": 4.03, "r²SCAN": 3.76}, "at the conduction edge, where HSE06 gives that the charge −1": {"HSE06": 1.13, "r²SCAN": 1.26}}}, "reaction_energy_at_mid-gap_eV": {"exchanging atoms with F₂ molecules": {"HSE06": -2.78, "HISS": -2.91, "r²SCAN": -2.8}, "from HF, giving off 1/2 H₂": {"HSE06": 0.12, "HISS": 0.13, "r²SCAN": 0.02}}, "effect on the gap of 4H-SiC": {"bare, it has a deep level in the gap; with the passivant, it is neutral across the gap": ["HSE06", "HISS", "r²SCAN"]}, "lowest_held_charges_as_the_Fermi_level_rises_through_that_gap": {"bare": {"HSE06": ["0", "−1"], "HISS": ["0", "−1"], "TASK": ["0", "−1"], "r²SCAN": ["0", "−1"]}, "passivated": {"HSE06": ["0"], "HISS": ["0"], "r²SCAN": ["0"]}}, "charge_transition_levels_eV": {"bare": {"+1/0": {"HSE06": -0.14, "HISS": -0.09, "TASK": -0.33}, "0/−1": {"HSE06": 1.79, "HISS": 2.22, "TASK": 1.39, "r²SCAN": 1.4}}, "passivated": "No deep level was found."}, "agreement_of_the_functionals": {"spread_of_the_binding_energy_at_mid-gap": "0.10 eV, or 3% of HSE06's binding energy", "all_give_the_reaction_with_the_elements_one_sign": true, "all_give_one_effect_on_the_gap": true}, "bare_at_mid-gap_in_HSE06": [{"charge": "0", "net_spin_moment_mu_B": 1, "atoms": [{"atom": "C10", "bonds_angstrom": {"Si26": 1.843, "Si23": 1.846, "Si28": 1.857}, "bond_angles_degrees": [114.5, 115.7, 115.9], "iao_charge": -0.82, "iao_charge_in_the_clean_stack": -0.99}], "largest_move_of_a_host_atom_angstrom": {"within 5 Å": 0.15, "beyond": 0.02}, "hirshfeld_spins": {"C10": 0.6}, "hyperfine_couplings_MHz": [{"atom": "C10", "isotope": "C-13", "isotropic": 99.6, "principal_values": [34.4, 34.5, 229.9]}, {"atom": "Si23", "isotope": "Si-29", "isotropic": 33.2, "principal_values": [32.0, 32.4, 35.0]}, {"atom": "Si26", "isotope": "Si-29", "isotropic": 32.9, "principal_values": [31.7, 32.4, 34.7]}, {"atom": "Si28", "isotope": "Si-29", "isotropic": 30.9, "principal_values": [29.7, 30.1, 32.9]}], "localised_orbitals": [{"eV": 2.28, "spin": "down", "filling": 0.0, "share_on_the_near_atoms": 0.87, "largest_shares": {"C10": 0.55}}], "included_correction_for_periodic_images_eV": 0.0}], "passivated_in_HSE06": [{"charge": "0", "net_spin_moment_mu_B": 0, "atoms": [{"atom": "F281", "bonds_angstrom": {"C10": 1.427}, "iao_charge": -0.32}, {"atom": "C10", "bonds_angstrom": {"F281": 1.427, "Si23": 1.883, "Si26": 1.897, "Si28": 1.897}, "bond_angles_degrees": [102.2, 102.9, 111.5, 112.5, 112.8, 114.3], "iao_charge": -0.51, "iao_charge_in_the_clean_stack": -0.99}], "new_bonds_angstrom": {"C10–F281": 1.43}, "largest_move_of_a_host_atom_angstrom": {"within 5 Å": 0.23, "beyond": 0.07}, "included_correction_for_periodic_images_eV": 0.0, "near_atoms_angstrom": {"C10": [-0.09, 0.06, 0.71], "F281": [0.09, -0.06, -0.71], "Si23": [-0.58, -1.68, 1.22], "Si28": [1.64, 0.59, 1.28], "Si26": [-1.42, 1.33, 1.17], "O280": [-2.2, -0.4, -1.77], "O245": [0.35, 2.03, -2.11], "H188": [2.89, -0.62, -0.41], "C9": [0.72, -2.85, 0.56], "C14": [2.88, -0.65, 0.68], "C12": [-0.9, 3.01, 0.54], "Si210": [0.63, -2.86, -1.3], "O228": [1.69, -1.91, -2.04], "Si199": [-2.23, -1.97, -1.4], "O263": [-0.85, -2.61, -1.89], "O266": [2.49, 0.49, -2.2], "C38": [-0.56, -1.65, 3.1], "C43": [1.61, 0.59, 3.14], "C41": [-1.4, 1.31, 3.07]}}], "run_times": ["r²SCAN relaxation in our DFT code, 18 runs (279 to 281 atoms): 40 to 547 s each on 16 vCPUs (AMD EPYC, AMD EPYC 9755, AMD EPYC 9R45, Intel Xeon, Intel Xeon 6975P-C).", "search of the defect's forms with the learned potential PET-MAD, 5 runs (279 to 281 atoms): 183 to 705 s each on 16 vCPUs (AMD EPYC, Intel Xeon).", "r²SCAN single point with a search for lower states in our DFT code, 8 runs (279 to 281 atoms): 90 to 849 s each on 16 vCPUs (AMD EPYC, AMD EPYC 9755, Intel Xeon, Intel Xeon 6975P-C).", "r²SCAN rough single points on the proposed forms in our DFT code, 8 runs (279 to 281 atoms): 31 to 305 s each on 16 vCPUs (AMD EPYC 9R45, Intel Xeon, Intel Xeon 6975P-C).", "HSE06 relaxation in our DFT code, 7 runs (279 to 281 atoms): 254 to 733 s each on 16 vCPUs (AMD EPYC, Intel Xeon, Intel Xeon 6975P-C).", "HSE06 single point with a search for lower states in our DFT code (280 atoms): 31 s on one H200.", "HSE06 single point with a search for lower states in our DFT code, 6 runs (279 to 281 atoms): 631 to 1,512 s each on 32 vCPUs (AMD EPYC 9755, Intel Xeon).", "HISS single point with a search for lower states in our DFT code, 3 runs (279 atoms): 517 to 1,152 s each on 32 vCPUs (AMD EPYC, Intel Xeon).", "HISS single point with a search for lower states in our DFT code (280 atoms): 70 s on one H200.", "TASK single point with a search for lower states in our DFT code, 4 runs (279 to 280 atoms): 89 to 729 s each on 16 vCPUs (AMD EPYC, Intel Xeon).", "r²SCAN relaxation in our DFT code, 2 runs (280 atoms): 11 to 14 s each on one H100.", "relaxations with a learned potential, and not DFT, 8 runs (280 to 281 atoms): 9 to 13 s each on one shared H100.", "r²SCAN single point with a search for lower states in our DFT code (280 atoms): 20 s on one H100.", "HSE06 relaxation in our DFT code (280 atoms): 29 s on one H100.", "HSE06 single point with a search for lower states in our DFT code (280 atoms): 32 s on one H100.", "HISS single point with a search for lower states in our DFT code (280 atoms): 70 s on one H100."]}